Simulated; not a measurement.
{"series": "Wet etching by H₂O₂, keeping its O–O bond, with 3 further water molecules: Si(NH₂)₃ bound to N", "what_changes": "the group that leaves", "about": "These values are gathered from the members' own records, and the series may have further members that aren't given here. A pair of members is compared in the methods that have both. The methods disagree on it if two put it in opposite orders, each by more than any stated margin, and it's otherwise too close to tell if one is within that margin. Signs are counted likewise. A percentage is null where the mean size is within the margin. Agreement between methods doesn't show that they're right.", "quantities": [{"quantity": "the free-energy barrier at 25 °C, in kJ/mol, as the largest rise from the separate reactants, their complex or an intermediate", "methods_and_checks": ["Each cluster is a free molecule, whose name gives the bond that breaks after a dash, or as atoms 1 and 2 of its SMILES, and one step's rate isn't a film's etch rate. The functionals' values are def2-TZVPD single points by PySCF 2.15.1, in SMD water unless another continuum is named, on B3LYP-D4's structures, which a learned potential proposed, and with B3LYP-D4's vibrations. Any CCSD(T) is Psi4 1.11's DLPNO, with MP2's correction to the basis limit and ωB97M-V's solvation. The separate reactants are the cluster alone, and the etchant with its waters, each at 1 mol/L but for water, which is pure. Every method's barrier is along the path whose top is the lowest found by ωB97M-V, though it may start from a minimum beside that path, and every method's highest free energy is on that same path, which needn't be the lowest by the other methods. These calculations missed their check against measurements. ωB97M-V's barriers are 13 kJ/mol (17%) off on average for molecules in water, and order 49 of 53 clearly different pairs rightly, but its differences are about as far off as the measured ones are large. Against films' etch rates it's 27 kJ/mol (30%) off for Si, Ge and their compounds, and 44 (54%) too low for metals' oxides. It orders only 24 of 35 clear pairs of films rightly, and wrongly makes nitride faster than silica in dilute HF, and Ge slower than Si in H₂O₂."]}, {"quantity": "the path's highest free energy above the separate reactants at 25 °C, in kJ/mol", "methods_and_checks": ["Each cluster is a free molecule, whose name gives the bond that breaks after a dash, or as atoms 1 and 2 of its SMILES, and one step's rate isn't a film's etch rate. The functionals' values are def2-TZVPD single points by PySCF 2.15.1, in SMD water unless another continuum is named, on B3LYP-D4's structures, which a learned potential proposed, and with B3LYP-D4's vibrations. Any CCSD(T) is Psi4 1.11's DLPNO, with MP2's correction to the basis limit and ωB97M-V's solvation. The separate reactants are the cluster alone, and the etchant with its waters, each at 1 mol/L but for water, which is pure. Every method's barrier is along the path whose top is the lowest found by ωB97M-V, though it may start from a minimum beside that path, and every method's highest free energy is on that same path, which needn't be the lowest by the other methods. These calculations missed their check against measurements. ωB97M-V's barriers are 13 kJ/mol (17%) off on average for molecules in water, and order 49 of 53 clearly different pairs rightly, but its differences are about as far off as the measured ones are large. Against films' etch rates it's 27 kJ/mol (30%) off for Si, Ge and their compounds, and 44 (54%) too low for metals' oxides. It orders only 24 of 35 clear pairs of films rightly, and wrongly makes nitride faster than silica in dilute HF, and Ge slower than Si in H₂O₂."], "members": [{"member": "Si(NH₂)₃–NH₂", "ωB97M-V": 51.0, "PBE0-D3(BJ)": 49.6, "r²SCAN-D4": 40.4, "LC-ωPBE-D3(BJ)": 50.7, "CCSD(T)": 58.9, "ωB97M-V in C-PCM": 57.5}, {"member": "Si(NH₂)₃–NHSiH₃", "ωB97M-V": 54.5, "PBE0-D3(BJ)": 51.7, "r²SCAN-D4": 44.1, "LC-ωPBE-D3(BJ)": 53.6, "ωB97M-V in C-PCM": 62.3}, {"member": "Si(NH₂)₃–N(SiH₃)₂", "ωB97M-V": 58.0, "PBE0-D3(BJ)": 54.4, "r²SCAN-D4": 45.4, "LC-ωPBE-D3(BJ)": 56.8, "ωB97M-V in C-PCM": 69.3}], "agreement": {"margin": 4.0, "all methods": {"on_each_member's_sign": {"agree": 3, "disagree": 0}, "on_each_pair's_order": {"agree": 1, "disagree": 0, "too_close_to_tell": 2}}, "PBE0-D3(BJ) against ωB97M-V": {"on_each_member's_sign": {"agree": 3, "disagree": 0}, "on_each_pair's_order": {"agree": 1, "disagree": 0, "too_close_to_tell": 2}, "mean_difference": -2.6, "mean_absolute_difference_as_percent_of_the_mean_size": 4.8, "mean_absolute_difference_in_changes_between_members_as_percent_of_their_mean_size": 31.4}, "r²SCAN-D4 against ωB97M-V": {"on_each_member's_sign": {"agree": 3, "disagree": 0}, "on_each_pair's_order": {"agree": 1, "disagree": 0, "too_close_to_tell": 2}, "mean_difference": -11.2, "mean_absolute_difference_as_percent_of_the_mean_size": 20.6, "mean_absolute_difference_in_changes_between_members_as_percent_of_their_mean_size": 31.4}, "LC-ωPBE-D3(BJ) against ωB97M-V": {"on_each_member's_sign": {"agree": 3, "disagree": 0}, "on_each_pair's_order": {"agree": 1, "disagree": 0, "too_close_to_tell": 2}, "mean_difference": -0.8, "mean_absolute_difference_as_percent_of_the_mean_size": 1.5, "mean_absolute_difference_in_changes_between_members_as_percent_of_their_mean_size": 12.9}, "ωB97M-V in C-PCM against ωB97M-V": {"on_each_member's_sign": {"agree": 3, "disagree": 0}, "on_each_pair's_order": {"agree": 1, "disagree": 0, "too_close_to_tell": 2}, "mean_difference": 8.53, "mean_absolute_difference_as_percent_of_the_mean_size": 15.7, "mean_absolute_difference_in_changes_between_members_as_percent_of_their_mean_size": 68.6}}}, {"quantity": "the free energy of the whole reaction with the neutral reagent, between separate molecules with no explicit water at 25 °C, in kJ/mol", "methods_and_checks": ["Each cluster is a free molecule, whose name gives the bond that breaks after a dash, or as atoms 1 and 2 of its SMILES, and one step's rate isn't a film's etch rate. The functionals' values are def2-TZVPD single points by PySCF 2.15.1, in SMD water unless another continuum is named, on B3LYP-D4's structures, which a learned potential proposed, and with B3LYP-D4's vibrations. Any CCSD(T) is Psi4 1.11's DLPNO, with MP2's correction to the basis limit and ωB97M-V's solvation. The separate reactants are the cluster alone, and the etchant with its waters, each at 1 mol/L but for water, which is pure.", "Against eight measured equilibria, ωB97M-V's net reactions are 28 kJ/mol (109%) too favourable for the four in which HF replaces a borate's OH, and 6 (47%) off on average for the rest."], "members": [{"member": "Si(NH₂)₃–NH₂", "ωB97M-V": -37.3, "PBE0-D3(BJ)": -34.1, "r²SCAN-D4": -42.7, "LC-ωPBE-D3(BJ)": -32.8, "CCSD(T)": -36.5, "ωB97M-V in C-PCM": -40.2}, {"member": "Si(NH₂)₃–NHSiH₃", "ωB97M-V": -26.0, "PBE0-D3(BJ)": -21.9, "r²SCAN-D4": -31.1, "LC-ωPBE-D3(BJ)": -20.0, "CCSD(T)": -24.3, "ωB97M-V in C-PCM": -28.7}, {"member": "Si(NH₂)₃–N(SiH₃)₂", "ωB97M-V": -25.9, "PBE0-D3(BJ)": -21.2, "r²SCAN-D4": -32.1, "LC-ωPBE-D3(BJ)": -17.4, "CCSD(T)": -25.8, "ωB97M-V in C-PCM": -28.6}], "agreement": {"margin": 4.0, "all methods": {"on_each_member's_sign": {"agree": 3, "disagree": 0}, "on_each_pair's_order": {"agree": 2, "disagree": 0, "too_close_to_tell": 1}}, "PBE0-D3(BJ) against ωB97M-V": {"on_each_member's_sign": {"agree": 3, "disagree": 0}, "on_each_pair's_order": {"agree": 2, "disagree": 0, "too_close_to_tell": 1}, "mean_difference": 4.0, "mean_absolute_difference_as_percent_of_the_mean_size": 13.5, "mean_absolute_difference_in_changes_between_members_as_percent_of_their_mean_size": 13.2}, "r²SCAN-D4 against ωB97M-V": {"on_each_member's_sign": {"agree": 3, "disagree": 0}, "on_each_pair's_order": {"agree": 2, "disagree": 0, "too_close_to_tell": 1}, "mean_difference": -5.57, "mean_absolute_difference_as_percent_of_the_mean_size": 18.7, "mean_absolute_difference_in_changes_between_members_as_percent_of_their_mean_size": 9.6}, "LC-ωPBE-D3(BJ) against ωB97M-V": {"on_each_member's_sign": {"agree": 3, "disagree": 0}, "on_each_pair's_order": {"agree": 2, "disagree": 0, "too_close_to_tell": 1}, "mean_difference": 6.33, "mean_absolute_difference_as_percent_of_the_mean_size": 21.3, "mean_absolute_difference_in_changes_between_members_as_percent_of_their_mean_size": 35.1}, "CCSD(T) against ωB97M-V": {"on_each_member's_sign": {"agree": 3, "disagree": 0}, "on_each_pair's_order": {"agree": 2, "disagree": 0, "too_close_to_tell": 1}, "mean_difference": 0.867, "mean_absolute_difference_as_percent_of_the_mean_size": 2.9, "mean_absolute_difference_in_changes_between_members_as_percent_of_their_mean_size": 14.0}, "ωB97M-V in C-PCM against ωB97M-V": {"on_each_member's_sign": {"agree": 3, "disagree": 0}, "on_each_pair's_order": {"agree": 2, "disagree": 0, "too_close_to_tell": 1}, "mean_difference": -2.77, "mean_absolute_difference_as_percent_of_the_mean_size": 9.3, "mean_absolute_difference_in_changes_between_members_as_percent_of_their_mean_size": 1.8}}}]}